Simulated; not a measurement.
{"formula": "In3Ga", "space_group": "Cmcm", "property": "Bader charges", "method": {"name": "r²SCAN, with Bader's analysis of the density", "program": "our DFT code", "known_error": "In our tests on over 100 crystals, our DFT code's and VASP's mean charges of an element differed by 0.01 e in the median, and by about 0.3 e at most, in perchlorates, where our DFT code's match a calculation with all the electrons."}, "notes": ["A Bader charge is not an oxidation state: in a salt it's usually smaller, and in an alloy it also counts how the atoms share the space.", "Our own script averages the atoms' charges, and gives any maximum of the density on a bond between two like atoms of a non-metal or metalloid to those atoms.", "Electrons between the atoms, as in an electride, count as an atom's unless the density has a maximum there."], "values": {"mean_charges_e": {"In": 0.07, "Ga": -0.22}, "mean_basin_volumes_Å3": {"In": 25.2, "Ga": 21.6}}, "structure": {"cell": {"a": 3.445, "b": 13.028, "c": 8.651}, "sites": [["In", "4c", 0, 0.0408, 0.25], ["In", "8f", 0, 0.3721, 0.0507], ["Ga", "4c", 0, 0.7371, 0.25]], "relaxed_in": "r²SCAN", "starting_structure": "a calculated one from the Alexandria database"}, "ground_state": {"method": "r²SCAN", "program": "our DFT code", "energy_above_hull_meV_per_atom": 62, "magnetic_order": "none"}, "run_times": {"this_property": ["Our DFT code, r²SCAN single point with Bader charges (8 atoms, 450 k-points): 21 s on 4 vCPUs (AMD EPYC)."]}}